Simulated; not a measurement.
{"formula": "WS2", "space_group": "P-6m2", "property": "infrared spectrum", "method": {"name": "r²SCAN+rVV10, from the harmonic vibrations at Γ and the Born charges, with the response to a field in r²SCAN", "program": "dft", "known_error": "In our tests of r²SCAN on 200 measured infrared and Raman lines of 41 crystals, half of the frequencies were within 1.6% and nine in ten within 7%, soft ones worst, but no intensity was compared with a measurement."}, "notes": ["Only a few kinds of bond are examined in naming a mode's motion, so it may also stretch others.", "The lines are at their harmonic, transverse frequencies. Stability away from Γ wasn't calculated. Intensities are areas, averaged over directions and for a mole of the formula as it's written. A relative one has the largest as 100, and is null where symmetry forbids the line. Brackets give the direction of the field that is absorbed. Only the main shares of the kinetic energy are given.", "The values leave out spin–orbit coupling.", "The remaining notes are on the crystal's structure and ground state.", "The gap in r²SCAN+rVV10 is typically 20 to 30% too narrow, by our tests.", "With spin–orbit coupling a gap in r²SCAN+rVV10 is usually too narrow, so it needn't be nearer the real one than the gap without."], "caution": "Some of these results are doubtful; see the notes after them.", "values": {"infrared_active_lines": 2, "strongest_line_cm-1": 356, "its_intensity_km_per_mol": 6.15, "total_intensity_km_per_mol": 6.75, "highest_polar_longitudinal_frequency_cm-1": 439, "lines": [{"frequency_cm-1": 295, "symmetry": "E″", "relative_intensity": null, "raman_active": true, "kinetic_energy": "S 100%"}, {"frequency_cm-1": 356, "symmetry": "E′ (⊥ c)", "relative_intensity": 100, "raman_active": true, "kinetic_energy": "S 74%, W 26%"}, {"frequency_cm-1": 425, "symmetry": "A1′", "relative_intensity": null, "raman_active": true, "kinetic_energy": "S 100%"}, {"frequency_cm-1": 439, "symmetry": "A2″ (∥ c)", "relative_intensity": 10, "raman_active": false, "kinetic_energy": "S 74%, W 26%", "motion": "stretches W–S"}]}, "structure": {"cell": {"a": 3.168, "c": 6.833}, "sites": [["W", "1a", 0, 0, 0], ["S", "2h", "1/3", "2/3", 0.2288]], "relaxed_in": "r²SCAN+rVV10", "starting_structure": "a calculated one from the Alexandria database"}, "ground_state": {"method": "r²SCAN+rVV10", "program": "dft", "energy_above_hull_meV_per_atom": 24, "magnetic_order": "none"}, "notes_on_the_results": {"notes": ["By symmetry, the optical modes are A1′ + E″, seen in Raman spectra alone; A2″, seen in infrared spectra alone; and E′, seen in both Raman and infrared spectra.", "The Born charges, as means over directions and each element's atoms, are −0.31 for W and 0.16 for S.", "In this method a strain lowers the structure's energy, so it is mechanically unstable, and these values are for it undistorted.", "The remaining notes are on the crystal's structure and ground state.", "The crystal lies 24 meV per atom above another structure of this formula, a measured one (COD 9012191) in space group P6_3/mmc."]}, "run_times": {"this_property": ["r²SCAN+rVV10 finite-difference Γ-point phonons with their ground state (3 atoms, 324 k-points): 20 s on 4 vCPUs (AMD EPYC).", "r²SCAN DFPT permittivity and Born charges with their ground state (3 atoms, 324 k-points, further k-points of its own for the field's response): 16 s on 4 vCPUs (AMD EPYC).", "Together these used 2.4 vCPU-minutes."]}}